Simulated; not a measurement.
{"formula": "La2AgIn", "space_group": "Fm-3m", "property": "magnetic ordering temperature, exchange couplings and magnons", "method": {"name": "r²SCAN linear response, with a classical Monte Carlo", "program": "The DFT code and UppASD 6.0.2"}, "notes": ["The spins are turned slightly, with all the electrons free to relax, and the energy is mapped on E = −Σ J e·e over pairs of unit vectors, so a positive J favours parallel spins.", "The Curie–Weiss temperature is much rougher than an ordering temperature, and can have the wrong sign where couplings compete.", "A coupling's neighbours are the number of such pairs that an atom of its first site has, on average."], "caution": "Some of these results are doubtful; see the notes after them.", "values": {"curie_temperature_K": 26, "mean_field_temperature_K": 37, "curie_weiss_temperature_K": 37, "model_keeps_the_order": true, "magnon_bandwidth_meV": 192, "mean_spins_with_what_they_induce_μB": {"La": 0.16}, "chief_couplings": [{"pair": "La–La", "distance_Å": 3.91, "neighbours": 6, "J_meV": 1.41}, {"pair": "La–La", "distance_Å": 5.53, "neighbours": 12, "J_meV": 0.09}, {"pair": "La–La", "distance_Å": 6.77, "neighbours": 4, "J_meV": -0.16}, {"pair": "La–La", "distance_Å": 6.77, "neighbours": 4, "J_meV": -0.11}, {"pair": "La–La", "distance_Å": 7.82, "neighbours": 6, "J_meV": 0.22}, {"pair": "La–La", "distance_Å": 8.74, "neighbours": 24, "J_meV": 0.05}]}, "structure": {"cell": {"a": 7.815}, "sites": [["La", "8c", 0.25, 0.25, 0.25], ["Ag", "4a", 0, 0, 0], ["In", "4b", 0.5, 0.5, 0.5]], "relaxed_in": "r²SCAN", "starting_structure": "a calculated one from the Materials Project"}, "ground_state": {"method": "r²SCAN", "program": "dft", "energy_above_hull_meV_per_atom": 18, "magnetic_order": "ferromagnetic", "kind_of_order_is_decided_in_this_method": false}, "notes_on_the_results": {"notes": ["No d or f shell in it has a moment of over 0.25 μB, so the model takes the atoms with the largest moments for its spins. Such moments needn't act as rigid spins, so its temperatures may be far off.", "In this calculation it is a metal.", "All of one atom's couplings add up to: La +9.49 meV. The model fades them out between 12 and 24 Å, and each sum is of the faded ones, though the chief couplings are given whole.", "In the model this order is stable against every small turn, so no spiral, canting or other order lies lower. But the DFT code, with all the couplings that its k-mesh gives and none faded out, warned that the order is unstable. So it is doubtful that the order holds, though the model keeps it.", "Moments this small change their size as they turn, which the model leaves out, so the temperatures may be wrong by a factor of two or more.", "The magnons are from linear spin-wave theory without anisotropy, and the stiffness D of ħω = Dq² is 106 meV Å². That is an exchange stiffness A of 0.12 pJ/m. But the long waves depend too much on distant couplings for that to be given as a value. The higher magnons would be broadened by the electrons' spin flips. The model holds these small moments at a fixed size, so its magnons may be far off.", "The response is on a k-mesh of 729 points, with a smearing of 0.1 eV.", "A metal's distant couplings converge slowly. In our test on 142 metals of up to 16 atoms, by the force theorem, a k-mesh 1.5 times as fine, with the couplings faded out by 36 Å, changed the mean-field temperature by a median 1%. It changed those stiffnesses and magnon speeds that we would give as values by a median 3%, and one in ten by over 14%, and it reversed the order's stability against small turns in 9 of the metals.", "The remaining notes are on the crystal's structure and ground state.", "The magnetic order is undecided, since the lowest states are too close to rank with confidence. DFT often gives a metal weak moments that the real one lacks, so this one's may not be real."]}, "run_times": {"this_property": ["r²SCAN single point (4 atoms, 5×5×5 k-mesh, spin-polarised, light settings): 6 s on 4 vCPUs (Intel Xeon).", "r²SCAN single point with exchange couplings (4 atoms, 9×9×9 k-mesh, spin-polarised): 6.8 min on 4 vCPUs (Intel Xeon).", "UppASD, classical Heisenberg Monte Carlo temperature scan with the model's ground state and spin waves (2 spins and 948 couplings per cell, supercells of some thousands of spins): 5.0 min on 2 vCPUs (Intel Xeon).", "Together these used 37 vCPU-minutes."]}}